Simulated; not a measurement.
{"formula": "Bi2O2Se", "space_group": "I4/mmm", "property": "Bader charges", "method": {"name": "r²SCAN, with Bader's analysis of the density", "program": "our DFT code", "known_error": "In our tests on over 100 crystals, our DFT code's and VASP's mean charges of an element differed by 0.01 e in the median, and by about 0.3 e at most, in perchlorates, where our DFT code's match a calculation with all the electrons."}, "notes": ["A Bader charge is not an oxidation state: in a salt it's usually smaller, and in an alloy it also counts how the atoms share the space.", "Our own script averages the atoms' charges, and gives any maximum of the density on a bond between two like atoms of a non-metal or metalloid to those atoms.", "The values leave out spin–orbit coupling.", "The remaining notes are on the crystal's structure and ground state.", "Without spin–orbit coupling, the gap in r²SCAN of a compound of Pb, Bi or Po can be far wider than the real one, as it is in PbTe and Bi₂Te₃.", "With spin–orbit coupling a gap in r²SCAN is usually too narrow, so it needn't be nearer the real one than the gap without."], "structure": {"cell": {"a": 3.893, "c": 12.287}, "sites": [["Bi", "4e", 0, 0, 0.3524], ["O", "4d", 0, 0.5, 0.25], ["Se", "2a", 0, 0, 0]], "relaxed_in": "r²SCAN", "starting_structure": "a calculated one from the Materials Project"}, "values": {"mean_charges_e": {"Bi": 1.77, "O": -1.24, "Se": -1.05}, "mean_basin_volumes_Å3": {"Bi": 18.9, "O": 12.4, "Se": 30.4}}, "ground_state": {"method": "r²SCAN", "program": "our DFT code", "energy_above_hull_meV_per_atom": 0, "magnetic_order": "none"}, "run_times": {"this_property": ["Our DFT code, r²SCAN single point with Bader charges (5 atoms, 400 k-points): 3 s on 4 vCPUs (AMD EPYC)."]}}